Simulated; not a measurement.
{"formula": "BaPt3AuGa", "space_group": "P-6m2", "property": "Bader charges", "method": {"name": "r²SCAN, with Bader's analysis of the density", "program": "our DFT code", "known_error": "In our tests on over 100 crystals, our DFT code's and VASP's mean charges of an element differed by 0.01 e in the median, and by about 0.3 e at most, in perchlorates, where our DFT code's match a calculation with all the electrons."}, "notes": ["A Bader charge is not an oxidation state: in a salt it's usually smaller, and in an alloy it also counts how the atoms share the space.", "Our own script averages the atoms' charges, and gives any maximum of the density on a bond between two like atoms of a non-metal or metalloid to those atoms.", "Electrons between the atoms, as in an electride, count as an atom's unless the density has a maximum there.", "The values leave out spin–orbit coupling."], "values": {"mean_charges_e": {"Ba": 1.37, "Pt": -0.57, "Au": -0.3, "Ga": 0.64}, "mean_basin_volumes_Å3": {"Ba": 23.7, "Pt": 21.3, "Au": 18.9, "Ga": 13.1}}, "structure": {"cell": {"a": 5.787, "c": 4.126}, "sites": [["Ba", "1a", 0, 0, 0], ["Pt", "3k", 0.5056, 0.4944, 0.5], ["Au", "1c", "1/3", "2/3", 0], ["Ga", "1e", "2/3", "1/3", 0]], "relaxed_in": "r²SCAN", "starting_structure": "a calculated one from the Open Quantum Materials Database"}, "ground_state": {"method": "r²SCAN", "program": "our DFT code", "energy_above_hull_meV_per_atom": 26, "magnetic_order": "none"}, "run_times": {"this_property": ["Our DFT code, r²SCAN single point with Bader charges (6 atoms, 972 k-points): 30 s on 4 vCPUs (AMD EPYC)."]}}